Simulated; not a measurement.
{"formula": "Sc2VInC", "space_group": "P4/mmm", "property": "electric field gradients and quadrupole couplings", "method": {"name": "r²SCAN", "program": "dft", "known_error": "In our tests on 74 crystals, none a known magnet or with a U, 83 quadrupole couplings lay typically 10% from the measured ones, but small ones can be far off, and in four salts with nearly degenerate d orbitals Fe's Mössbauer splittings were mostly 1.6 to 3 times too large."}, "notes": ["The gradients are for atoms at rest. Vzz is the tensor's principal value of largest size. A coupling is the size of eQVzz/h, for the isotope's tabulated quadrupole moment Q (Stone, IAEA, INDC(NDS)-0833, 2021).", "Spin–orbit coupling is left out, which can move the gradients at and beside In. In our tests it moved some heavy elements' by next to nothing, and Bi's in Bi₂Se₃ by over half.", "The gradients are those of the magnetic state, whose order, uneven filling of the orbitals or slight distortion can give a site a gradient or an asymmetry that the structure's symmetry forbids. Where it makes a site's atoms differ, the largest is given. An NQR line leaves out the hyperfine field of that order, which would split it.", "The remaining notes are on the crystal's structure and ground state.", "r²SCAN can give a metal moments that are too large, or that the real one lacks, and can choose the wrong order."], "caution": "Some of these results are doubtful; see the notes after them.", "structure": {"cell": {"a": 4.575, "c": 4.076}, "sites": [["Sc", "2e", 0, 0.5, 0.5], ["V", "1a", 0, 0, 0], ["In", "1c", 0.5, 0.5, 0], ["C", "1b", 0, 0, 0.5]], "relaxed_in": "r²SCAN", "starting_structure": "a calculated one from the Alexandria database"}, "values": {"sites": {"Sc": {"Vzz_1e21_V_per_m2": -7.9, "asymmetry": 0.18, "isotope": "45Sc", "quadrupole_coupling_size_MHz": 42.0, "highest_NQR_line_MHz": 8.98}, "V": {"Vzz_1e21_V_per_m2": -13.4, "asymmetry": 0.0, "isotope": "51V", "quadrupole_coupling_size_MHz": 16.9, "highest_NQR_line_MHz": 3.62}, "In": {"Vzz_1e21_V_per_m2": -4.03, "asymmetry": 0.0, "Vzz_axis": "along c", "isotope": "115In", "quadrupole_coupling_size_MHz": 75.1, "highest_NQR_line_MHz": 12.5}, "C": {"Vzz_1e21_V_per_m2": -1.59, "asymmetry": 0.0}}}, "ground_state": {"method": "r²SCAN", "program": "dft", "energy_above_hull_meV_per_atom": 46, "magnetic_order": "ferromagnetic"}, "notes_on_the_results": {"notes": ["By Löwdin's projections, In's p orbital along the axis of Vzz holds 0.97 electrons, and the two across it 0.97 each on average. These counts move charge from anions to cations, so they compare only between sites with like neighbours, and to about 0.03 electron. In our tests an imbalance of under 0.2 electron followed the gradient poorly.", "At Sc, V and C, a coarser mesh of k-points may change the gradient by up to a quarter, or by 0.04 × 10²¹ V/m² where it is small."]}, "run_times": {"this_property": ["r²SCAN single point with electric field gradients (5 atoms, 4,536 k-points, spin-polarised): 33 s on 16 vCPUs (Intel Xeon).", "r²SCAN single point with electric field gradients (5 atoms, 2,178 k-points, spin-polarised): 86 s on 4 vCPUs (Intel Xeon).", "r²SCAN single point (5 atoms, 1,008 k-points, spin-polarised): 67 s on 4 vCPUs (Intel Xeon).", "Together these used 19 vCPU-minutes."]}}